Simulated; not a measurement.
{"formula": "BaCa4Ge3", "space_group": "P4/mmm", "property": "optical response and colour of a metal", "method": {"name": "r²SCAN", "program": "dft", "known_error": "In our tests on 21 metals, its reflectance near 633 nm missed the measured one by 4 percentage points in the median, but by 19 to 28 in copper, TiN and AuAl₂, and in an earlier test by 38 in VN."}, "notes": ["The spectrum is that of independent particles, without local fields or spin–orbit coupling. The free electrons' damping isn't calculated, but taken as 0.1 eV. The transitions between bands are smeared by 0.1 eV, and their lifetimes, which would smooth peaks and dips, are left out.", "A reflectance is a flat surface's at normal incidence, and the colour is that of its mirror reflection in daylight. They and ε are means over polarisations. The film is free-standing and has that mean ε, and the sunlight is AM1.5G. The sphere is far smaller than the wavelength, and a value for a range is a mean over photon energy.", "The lowest plasmon is taken as the first energy at which ε₁ rises through zero with an ε₂ under 2, or under 5 if that zero is sharp. The strongest peak of energy loss can lie far higher. Over 8 eV ε₁ often grazes zero, so the plasmon can be many eV wide, and another zero could have counted. Its energy hasn't been tested against measurement."], "values": {"unscreened_plasma_energy_of_free_electrons_eV": 1.39, "least_unscreened_plasma_energy_over_polarisations_eV": 0.9, "polarisation_of_plasmon_and_onset": "across c", "lowest_plasmon_eV": 11.31, "interband_onset_eV": null, "reflectance_percent": {"450 nm": 48, "550 nm": 38, "633 nm": 36, "650 nm": 37}, "permittivity_at_633_nm": {"ε1": 10, "ε2": 8.6}, "interband_ε2": {"0.5 eV": 7.8, "0.75 eV": 7.0, "1 eV": 7.0, "1.25 eV": 5.7, "1.5 eV": 6.3, "2 eV": 8.6, "3 eV": 12, "5 eV": 6.2}, "colour_CIELAB": {"L*": 69, "a*": 1, "b*": -9, "C*": 9}, "sunlight_absorbed_by_an_opaque_piece_percent": 63, "daylight_through_a_10_nm_film_percent": 35, "width_of_hyperbolic_range_eV": 0.0, "absorption_of_a_small_sphere_in_water_um2_per_um3": {"400 to 700 nm": 12, "700 to 1350 nm": 3.8}, "mean_interband_ε2_from_800_to_2500_nm": 6.7}, "structure": {"cell": {"a": 5.047, "c": 9.653}, "sites": [["Ba", "1a", 0, 0, 0], ["Ca", "4i", 0, 0.5, 0.3151], ["Ge", "1b", 0, 0, 0.5], ["Ge", "2h", 0.5, 0.5, 0.1329]], "relaxed_in": "r²SCAN", "starting_structure": "a guess, made by putting other elements into another crystal's structure, and relaxing or resizing it with learned potentials"}, "ground_state": {"method": "r²SCAN", "program": "dft", "energy_above_hull_meV_per_atom": 85, "magnetic_order": "none"}, "notes_on_the_results": {"notes": ["The free electrons' plasma energy is 1.39 eV (1.6 across c and 0.9 along c). The plasmon is given for light polarised across c, where the crystal conducts best. That polarisation's ε₁ first rises through zero at 0.36 eV, but with an ε₂ of 8.4 that is too damped to count as a plasmon. The lowest zero that is sharp, or has little loss, is the plasmon at 11.31 eV.", "Up to 8 eV, the mean ε₂ of the transitions between bands has local peaks of 7.6 at 0.5 eV, 19 at 2.6 eV and 2.9 at 7.1 eV. For light polarised across c, the ε₂ of the transitions between bands is already over 1 at 0.3 eV, the lowest energy that is looked at, so no onset is given. A clear window, in which it stays under 1 just above the plasmon, is looked for only where the plasmon lies under 5 eV.", "At 633 nm, depending on the polarisation, it reflects 35% across c and 39% along c, a contrast of 4 points.", "The absorption of a small sphere of it in water has no strong, clear peak between 0.5 and 5 eV, but rises to 80 μm² per μm³ by 5 eV. The sphere's plasmon needs ε₁ near −3.5 and a small ε₂.", "From 2.65 eV to 3.58 eV, ε₁ is negative for one polarisation and positive for another, and that is the widest of several such stretches. But to count as hyperbolic it has to be larger in size than ε₂ in both, and no such range is 0.05 eV wide. Within that stretch it comes nearest at 2.76 eV, where ε is 4.4 + 12i across c and −8.2 + 23i along c."]}, "run_times": {"this_property": ["r²SCAN single point with independent-particle optics (8 atoms, 294 k-points, 147-point k-mesh for the optics, 139 bands, k·p interpolation between the k-points): 63 s on 4 vCPUs (AMD EPYC)."]}}